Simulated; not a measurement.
{"formula": "AgCrS2", "space_group": "R3m", "property": "orbital make-up of the electronic states", "method": {"name": "r²SCAN, with Löwdin's projections of the states", "program": "our DFT code", "known_error": "In our tests on 61 crystals, our DFT code and VASP agreed within 0.05 eV on a centre and 1 point on a share nine times in ten, but another choice of orbitals often changes a share by 10 to 60% of itself, and typically moves a centre by 0.1 eV, or by 0.3 for an early metal's d and 0.7 for a metal's p."}, "notes": ["Our DFT code projects the states on free atoms' orbitals, made orthogonal by Löwdin's method, and our own script averages over energy, so counts and shares are approximate.", "A shell's centre is the mean energy of the middle 80% of its filled states, over all its element's atoms, and its marks are the means around their 10% and 90% points. Its count includes its share of the bonds, so a formally empty shell has one too.", "Energies are from the valence-band top, and states are counted down to −12 eV, or −17 for Cr 3d and S 3p. A shell may have gaps between its marks, so its centre is a mean and needn't be a level. Weight in a distant band can pull a mark far out, and the centre too.", "The shares of the highest filled and the lowest empty state are means over any states that are degenerate with them. Those within 0.3 eV can differ, since a flatter band nearby can outweigh that state.", "The rest of the states lies in shells that aren't named, such as most elements' outer s, or in no orbital, as between the atoms. Most metals' empty p shells aren't projected on, so their neighbours' counts and shares take in part of that weight.", "The remaining notes are on the crystal's structure and ground state.", "A real form can lie above another if it is made at high pressure or temperature. DFT can also misrank two forms, as r²SCAN puts rutile above anatase, and hcp Co above bcc.", "r²SCAN can choose the wrong magnetic order, or give one to a crystal that really has none."], "caution": "The crystal's structure or ground state is in some doubt; see the notes after the results.", "values": {"filled_shells": {"Ag 4d": {"electrons_per_atom": 9.8, "centre_eV": -3.48, "lower_mark_eV": -4.7, "upper_mark_eV": -1.8}, "Cr 3d": {"electrons_per_atom": 4.7, "centre_eV": -2.14, "lower_mark_eV": -5.5, "upper_mark_eV": -0.7}, "S 3p": {"electrons_per_atom": 4.8, "centre_eV": -3.17, "lower_mark_eV": -5.4, "upper_mark_eV": -0.8}}, "shares_within_0.3_eV_of_the_valence_band_top_percent": {"S 3p": 67, "Cr 3d": 22, "Ag 4d": 8, "the rest": 3}, "shares_within_0.3_eV_of_the_conduction_band_bottom_percent": {"Cr 3d": 55, "S 3p": 20, "Ag 4d": 1, "the rest": 23}, "shares_of_the_highest_filled_state_percent": {"S 3p": 89, "Ag 4d": 10, "the rest": 1}, "shares_of_the_lowest_empty_state_percent": {"Cr 3d": 58, "S 3p": 13, "Ag 4d": 2, "the rest": 28}}, "structure": {"cell": {"a": 3.529, "c": 20.385}, "sites": [["Ag", "3a", 0, 0, 0], ["Cr", "3a", 0, 0, 0.1536], ["S", "3a", 0, 0, 0.4207], ["S", "3a", 0, 0, 0.8816]], "relaxed_in": "r²SCAN", "starting_structure": "a measured one from the Crystallography Open Database"}, "ground_state": {"method": "r²SCAN", "program": "our DFT code", "energy_above_hull_meV_per_atom": 13, "magnetic_order": "antiferromagnetic"}, "notes_on_the_results": {"notes": ["The remaining notes are on the crystal's structure and ground state.", "The crystal lies 13 meV per atom above another structure of this formula, one built by analogy with a form of AuCrS₂, in space group R-3m.", "Without a U, the gap in r²SCAN of a compound with moments on an open d shell can be several times too narrow."]}, "run_times": {"this_property": ["Our DFT code, r²SCAN single point with density of states (8 atoms, 8×8×8 k-mesh, 18×18×18 k-mesh for the density of states, spin-polarised): 2.1 min on 16 vCPUs (Intel Xeon)."]}}